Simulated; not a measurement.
{"formula": "CeCuOS", "space_group": "P4/nmm", "property": "Bader charges", "method": {"name": "r²SCAN, with Bader's analysis of the density", "program": "our DFT code", "known_error": "In our tests on over 100 crystals, our DFT code's and VASP's mean charges of an element differed by 0.01 e in the median, and by about 0.3 e at most, in perchlorates, where our DFT code's match a calculation with all the electrons."}, "notes": ["A Bader charge is not an oxidation state: in a salt it's usually smaller, and in an alloy it also counts how the atoms share the space.", "Our own script averages the atoms' charges, and gives any maximum of the density on a bond between two like atoms of a non-metal or metalloid to those atoms.", "The remaining notes are on the crystal's structure and ground state.", "r²SCAN leaves the 4f electron of trivalent Ce at the Fermi level, which can make an insulator a metal. A partly filled 4f shell has several states in r²SCAN, and a calculation can end in one that is up to 0.1 eV per atom above the lowest. r²SCAN binds monovalent Cu in oxides too weakly against divalent Cu and the metal, by about 0.1 eV for each Cu atom in our test against measurement. So it makes Cu₂O unstable against CuO and Cu, though the real one is stable.", "Beside the open 4f shell of trivalent Ce, Eu or Yb, the gap in r²SCAN usually opens at the 4f levels, and was 4 to 8 times too narrow in our tests on five oxides.", "r²SCAN can choose the wrong magnetic order, or give one to a crystal that really has none."], "caution": "The crystal's structure or ground state is in some doubt; see the notes after the results.", "structure": {"origin_choice": 2, "cell": {"a": 3.939, "c": 8.476}, "sites": [["Ce", "2c", 0.25, 0.25, 0.3522], ["Cu", "2a", 0.75, 0.25, 0], ["O", "2b", 0.75, 0.25, 0.5], ["S", "2c", 0.25, 0.25, 0.8381]], "relaxed_in": "r²SCAN", "starting_structure": "a calculated one from the Materials Project"}, "values": {"mean_charges_e": {"Ce": 2.02, "Cu": 0.43, "O": -1.31, "S": -1.14}, "mean_basin_volumes_Å3": {"Ce": 18.2, "Cu": 12.6, "O": 12.4, "S": 22.5}}, "ground_state": {"method": "r²SCAN", "program": "our DFT code", "energy_above_hull_meV_per_atom": 47, "magnetic_order": "ferromagnetic", "kind_of_order_is_decided_in_this_method": false}, "notes_on_the_results": {"notes": ["The remaining notes are on the crystal's structure and ground state.", "The magnetic order is undecided, since an order that lay near or below parallel spins in rougher runs has no final run on this structure.", "A distortion to a lower symmetry shifts atoms by up to 0.02 Å, which is averaged out in the structure that is given."]}, "run_times": {"this_property": ["Our DFT code, r²SCAN single point with Bader charges (16 atoms, 168 k-points, spin-polarised): 5.8 min on 16 vCPUs (AMD EPYC)."]}}